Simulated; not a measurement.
{"formula": "Cd2TeS", "space_group": "P-4m2", "property": "Seebeck coefficient against doping and temperature", "of": {"carriers": "electrons"}, "method": {"name": "Boltzmann equation at a constant relaxation time, on HSE06's bands with spin–orbit coupling, as our own script fitted them to its levels and r²SCAN's", "program": "The DFT code and BoltzTraP2 26.3.1", "known_error": "In our tests on 16 doped crystals with gaps under 1 eV in r²SCAN, it missed 66 measured coefficients by 20 μV/K in the median, and nine in ten by under 70."}, "notes": ["BoltzTraP2 interpolated the bands from 139 k-points that symmetry leaves distinct, and misses further points near the edges by about 1 meV.", "Each mass is that of one parabolic band with as many electrons and the same conductivity or Seebeck coefficient.", "The values without an axis are for grains of all orientations side by side.", "While one sign of carrier conducts, the coefficient depends on how the relaxation time changes with energy, and not on its length. The second set of values has scattering in proportion to the density of states, which in doped crystals missed measurements by more, nearly always falling short, and sometimes had the wrong sign.", "The highest power factor is sought among the dopings of 10¹⁷ to 10²¹ per cm³ that give the coefficient the carriers' own sign, and leave the Fermi level within 0.5 eV of the gap.", "Doping only moves the Fermi level in the static crystal's bands, which is crude at 10²¹ per cm³. Phonon drag and polarons are left out, and whether the crystal can be so doped or so heated isn't calculated.", "The remaining notes are on the crystal's structure and ground state.", "Without spin–orbit coupling, a narrow gap in r²SCAN+rVV10 of a compound of Sb, Te, Hg or Tl can be too wide as well as too narrow.", "With spin–orbit coupling a gap in r²SCAN+rVV10 is usually too narrow, so it needn't be nearer the real one than the gap without."], "caution": "Some of these results are doubtful; see the notes after them.", "values": {"net_doping_per_cm3": [1e+18, 1e+19, 1e+20, 1e+21], "seebeck_coefficient_microvolt_per_K": {"300 K": [-236, -84, -24, null], "600 K": [-328, -150, -48, null], "900 K": [-385, -199, -71, null]}, "seebeck_coefficient_with_scattering_by_density_of_states_microvolt_per_K": {"300 K": [-186, -49, -6, null], "600 K": [-270, -98, -13, null], "900 K": [-322, -139, -23, null]}, "seebeck_coefficient_by_axis_microvolt_per_K": {"a": {"300 K": [-236, -84, -24, null], "600 K": [-327, -149, -47, null], "900 K": [-384, -198, -71, null]}, "c": {"300 K": [-237, -85, -24, null], "600 K": [-329, -151, -48, null], "900 K": [-387, -200, -72, null]}}, "conductivity_over_relaxation_time_1e18_per_ohm_m_s": {"300 K": [0.2, 1.8, 12, null], "600 K": [0.18, 1.7, 12, null], "900 K": [0.17, 1.6, 12, null]}, "conductivity_over_relaxation_time_by_axis_1e18_per_ohm_m_s": {"a": {"300 K": [0.2, 1.8, 12, null], "600 K": [0.18, 1.7, 12, null], "900 K": [0.16, 1.6, 12, null]}, "c": {"300 K": [0.21, 1.9, 13, null], "600 K": [0.19, 1.8, 13, null], "900 K": [0.18, 1.7, 13, null]}}, "undoped_seebeck_coefficient_microvolt_per_K": {"600 K": -612, "900 K": -426}, "undoped_seebeck_coefficient_with_scattering_by_density_of_states_microvolt_per_K": {"600 K": -945, "900 K": -653}, "undoped_seebeck_coefficient_by_axis_microvolt_per_K": {"a": {"600 K": -519, "900 K": -361}, "c": {"600 K": -812, "900 K": -563}}, "undoped_conductivity_over_relaxation_time_1e18_per_ohm_m_s": {"600 K": 3.4e-05, "900 K": 0.0029}, "undoped_conductivity_over_relaxation_time_by_axis_1e18_per_ohm_m_s": {"a": {"600 K": 3.5e-05, "900 K": 0.003}, "c": {"600 K": 3.2e-05, "900 K": 0.0028}}, "undoped_carriers_of_each_sign_per_cm3": {"600 K": 150000000000000.0, "900 K": 1.4e+16}, "fermi_level_above_the_conduction_band_bottom_eV": {"300 K": [0.0, 0.12, 0.45, null], "600 K": [-0.06, 0.09, 0.44, null], "900 K": [-0.15, 0.06, 0.43, null]}, "conductivity_mass_in_electron_masses": {"300 K": [0.14, 0.15, 0.23, null], "600 K": [0.15, 0.16, 0.23, null], "900 K": [0.17, 0.18, 0.23, null]}, "seebeck_mass_in_electron_masses": {"300 K": [0.13, 0.14, 0.17, null], "600 K": [0.14, 0.14, 0.17, null], "900 K": [0.14, 0.15, 0.18, null]}, "highest_power_factor_over_relaxation_time_1e10_W_per_m_K2_s": {"300 K": 1.4, "600 K": 3.9, "900 K": 7.0}, "doping_at_that_power_factor_per_cm3": {"300 K": 4e+18, "600 K": 1e+19, "900 K": 3e+19}, "seebeck_coefficient_at_that_power_factor_microvolt_per_K": {"300 K": -136, "600 K": -135, "900 K": -134}, "gap_of_these_bands_eV": 1.15}, "structure": {"cell": {"a": 4.388, "c": 6.136}, "sites": [["Cd", "2g", 0, 0.5, 0.2806], ["Te", "1a", 0, 0, 0], ["S", "1c", 0.5, 0.5, 0.5]], "relaxed_in": "r²SCAN+rVV10", "starting_structure": "a calculated one from the Open Quantum Materials Database"}, "ground_state": {"method": "r²SCAN+rVV10", "program": "dft", "energy_above_hull_meV_per_atom": 39, "magnetic_order": "none"}, "notes_on_the_results": {"notes": ["The bands are r²SCAN's, corrected by a fit to HSE06's own levels at 53 k-points. Near the edges the fit misses a point that is left out of it by about 1 meV, on average.", "The bands have a gap of 1.15 eV, against a gap of 0.76 eV in r²SCAN with spin–orbit coupling.", "Within 0.3 eV of their bottom, the conduction bands have minima at Γ (one valley).", "The undoped values hang on the gap, and the coefficient above all on the assumption that electrons and holes have the same relaxation time. At 600 and 900 K they hold only for a perfect crystal, since a real one's defects can outnumber so few carriers. At 600 K the coefficient can be tens of μV/K off, since the sums count no state over 18 kT from the Fermi level. At 300 K the gap is too wide for the sums to give them.", "A null Seebeck coefficient at one doping is where the Fermi level would lie over 0.5 eV beyond the gap, which wasn't calculated.", "The remaining notes are on the crystal's structure and ground state.", "Another structure of this formula, one from Alexandria in space group I-42d, lies 19 meV per atom below the crystal."]}, "run_times": {"this_property": ["r²SCAN single point, 2 runs (4 atoms): 5 s (72 k-points) and 9 s (300 k-points) on 4 vCPUs (AMD EPYC).", "r²SCAN single point with band energies, 2 runs (4 atoms, 245 k-points): 7 s (bands at 3 k-points) and 11 s (bands at 100 k-points) on 4 vCPUs (AMD EPYC).", "r²SCAN+SOC single point with band energies, 4 runs (4 atoms, 150 k-points): from 15 s (bands at 15 k-points) to 20 s (bands at 42 k-points) on 4 vCPUs (AMD EPYC), summing to 68 s.", "r²SCAN+SOC single point with band energies (4 atoms, 150 k-points, bands at 76 k-points): 11 s on 16 vCPUs (AMD EPYC).", "Gaussian-process model of a hybrid's correction to the bands, 3 runs: 1 s each on 4 vCPUs (AMD EPYC), summing to 3 s.", "HSE06+SOC single point with band energies, 2 runs (4 atoms, 64 k-points, light settings): 56 s (bands at 17 k-points) and 79 s (bands at 21 k-points) on 16 vCPUs (AMD EPYC).", "BoltzTraP2, band interpolation and Boltzmann transport (4 atoms, 8 bands, 139 irreducible k-points): 11 s on 4 vCPUs (AMD EPYC).", "BoltzTraP2, band interpolation and search for valleys (4 atoms, 8 bands, 139 irreducible k-points): 10 s on 4 vCPUs (AMD EPYC).", "Together these used 47 vCPU-minutes."]}}